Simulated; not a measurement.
{"formula": "Eu2ScSbO6", "space_group": "Fm-3m", "property": "band gap", "method": {"name": "HSE06, without phonons or spin–orbit coupling, but for the values that name the coupling", "program": "our DFT code", "known_error": "In our tests on three rock-salt chalcogenides of divalent europium, HSE06's gap was 1 to 1.5 eV narrower than the measured one, and we have no test on its other compounds."}, "notes": ["With divalent europium this gap depends on the code: VASP's is usually about 0.3 eV narrower than our DFT code's.", "That is with the moments along c, and is only an estimate, since a magnet's band edges may be other states in the two methods.", "The remaining notes are on the crystal's structure and ground state.", "r²SCAN can make the volume of a compound of divalent Eu 5% too small.", "r²SCAN puts europium's filled 4f states too high, so the real gap may be much wider than r²SCAN's.", "r²SCAN can choose the wrong magnetic order, or give one to a crystal that really has none."], "caution": "The crystal's structure or ground state is in some doubt; see the notes after the results.", "values": {"band_gap_eV": 2.97, "gap_type": "direct", "valence_top_at": "Γ", "conduction_bottom_at": "Γ", "least_direct_gap_eV": 2.97, "band_gap_with_spin_orbit_eV": 2.67}, "structure": {"cell": {"a": 8.06}, "sites": [["Eu", "8c", 0.25, 0.25, 0.25], ["Sc", "4a", 0, 0, 0], ["Sb", "4b", 0.5, 0.5, 0.5], ["O", "24e", 0.2561, 0, 0]], "relaxed_in": "r²SCAN", "starting_structure": "a calculated one from the Open Quantum Materials Database"}, "ground_state": {"method": "r²SCAN", "program": "our DFT code", "energy_above_hull_meV_per_atom": 84, "band_gap_eV": 0.92, "band_gap_with_spin_orbit_eV": 0.63, "magnetic_order": "ferromagnetic"}, "notes_on_the_results": {"notes": ["Both edges belong to the majority spin.", "The gap with spin–orbit coupling is HSE06's, less the 0.30 eV that the coupling takes from the gap in r²SCAN on this structure.", "The remaining notes are on the crystal's structure and ground state.", "Another structure of this formula, one built by analogy with a form of Sr₂ScSbO₆, in space group P2_1/c, lies 28 meV per atom below the crystal.", "Going by its formulas, the lowest mixture of competing phases holds more trivalent Eu than the crystal does. r²SCAN binds that ion too weakly, and so puts the crystal too low against that mixture."]}, "run_times": {"this_property": ["Our DFT code, HSE06 single point with band energies (10 atoms, 4×4×4 k-mesh, bands at 1 k-point, spin-polarised): 10 s on 16 vCPUs (AMD EPYC)."]}}